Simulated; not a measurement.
{"film": "amorphous In–Ga–Zn oxide (In:Ga:Zn = 2:3:1)", "defect": "one added H", "series": "Added H atoms in amorphous In–Ga–Zn oxide (In:Ga:Zn = 2:3:1), from site to site", "method": "Plane-wave PAW DFT in our DFT code, at the one k-point (¼, ¼, ¼) and at the film's own fixed lattice. r²SCAN found the structures, with the middle of a smooth cutoff at 330 eV in the searches and then at 540 eV. HSE06, DD-PBE0 and HISS are single points at those structures, at 510 eV. DD-PBE0 has 1/ε∞ = 0.282 of exact exchange, by the film's calculated ε∞, and HISS is a double range-separated hybrid. An even number of electrons was relaxed without spin, and then tested for a lower magnetic state in r²SCAN, but in the hybrids only at saddles with a narrow gap. \"HSE06, relaxed\" is no single point, but has each structure converged again in HSE06. At each charge DFT relaxed starting structures about the site, and for a full shell that stayed there a learned potential proposed more. The lowest form at the site was taken, which needn't be the lowest in the cell. Where hops were searched, it then settled, step by step, into any lower minimum that it reaches with its electrons kept, either over less than 0.2 eV or, if that minimum is no hop away, by a way no higher than its lowest hop. Values are for the settled form unless they say otherwise. H was searched throughout one sphere, of radius 3.5 Å about an O, so its forms lie at different places. At +1 it's a hydroxyl. At −1 it was searched as H⁻ on metal, and separately as a hydroxyl beside two electrons that metals trap within 4.2 Å of the H, and a level takes the lower of those in each method unless it says otherwise. That second search mostly began by drawing two metals together as the O between them made way. It had no learned potential, hops or settling, so how fast its form arises is unknown, and charge 0 wasn't started from it. A hop moves an O or H by over 1.5 Å to another site, or changes what an H is bonded to. It keeps any trapped electrons at every minimum and saddle on its way, and in r²SCAN has a barrier back of at least 0.15 eV. Its barrier is r²SCAN's highest saddle over the start, with no zero-point energy or correction for images. Where it has several, those within 0.1 eV of that one were tested too, and some lower ones, as where its prefactor is large. Its rate adds the waiting time over any of them that lengthens the wait by a quarter or more in some method. An untested one may still be the slowest. A rate is along that one way, and counts no time in any minimum but the start. A hop's end may fall further. A single hop may be undone, so these aren't the activation energies of diffusion. Climbing-image nudged elastic bands (NEBs) ran towards the likeliest neighbouring minima. A saddle was sought at each hump, and any that converged was relaxed down both sides, until saddles, or NEBs with no hump, joined the two ends, or a few rounds had run. The lowest hops found are given, with each sort of end in turn. Rates are from harmonic transition-state theory with quantum modes and no thermal expansion, times Skodje and Truhlar's tunnelling factor for a parabolic barrier. A prefactor is one saddle's rate divided by exp(−barrier/kT), so it includes the zero-point energy, which the barrier leaves out. Every method's rate has r²SCAN's prefactor, in which any other mode within 15 cm⁻¹ of zero counts as 15. The modes are the whole cell's, at the lower cutoff. Structures and charges are r²SCAN's. In, Ga and Zn count as bonded to O within 2.65, 2.35 and 2.5 Å, and to H within 2.45, 2.2 and 2.25. A bond to O is broken or made if it passes that by 0.15 Å on both sides. Coordinates are in Å from the O, the vacant site, the H or the middle of two H.", "film's_making": "The film is modelled by 8 cubic, periodic and stoichiometric cells of 174 atoms, with no surface and no hydrogen of their own. A learned potential cooled each from a melt, at 10 K/ps from 1,900 to 700 K, at no pressure. r²SCAN relaxed the cells to zero pressure, though a cube keeps a shear stress of about 1 GPa, and aged them: it put a vacancy (neutral, and +2) or a proton at each O, or a hydride beside each metal atom, relaxed, undid that and relaxed again, and kept any form that was over 0.04 eV lower with no O–O or metal–metal bond. A wider search can still find lower ones. A sputtered or ALD film isn't made so, and its structure may differ.", "known_errors": "At 34 sites r²SCAN's search was repeated with twice the effort and another seed. Of their 50 lowest barriers, 37 stayed within 0.05 eV. The rest moved by a median of 24%, and three several-fold, mostly as the defect began in another form. At the full cutoff and with opposite finite differences, 12 hops' r²SCAN prefactors moved by 0.08 of a decade (root mean square; 20%), but the harmonic approximation itself wasn't tested. Converged again in cells eight times as large, in r²SCAN at the lower cutoff, 61 barriers moved by 0.10 eV (root mean square; 12% of their mean), and most where the defect rearranges the film widely. Nine more had saddles whose filled level lay over r²SCAN's conduction edge or within 0.3 eV of it, and at least four of those ionised. Even with their electrons kept at the defect, the nine fell by 25% on average (17% in HSE06 at those structures), and two by over 75%. At the same structures, 31 r²SCAN barriers differed in VASP by 0.05 eV (root mean square; 6%). Against the RPA at the same structures, 36 barriers of defects with H were on average 12% lower in r²SCAN, and 7 to 8% in HSE06 and DD-PBE0, while HISS's scattered by 12%. For 24 of bare vacancies, the root mean square difference was 5% in HSE06 and DD-PBE0, 10% in r²SCAN and 14% in HISS. ", "lab_check": "We found no measurement of single hops in a film, or of H⁻'s, so only H⁺'s long-range diffusion was tested. For H⁺ in crystalline In₂O₃, HSE06's diffusivity at 450 °C was 6 times the measured one, within our bar of 30 times, but its activation energy was 44% (0.21 eV) too high, which misses our bar of 25%. In amorphous InGaZnO₄, HSE06's diffusivity (a geometric mean of eight cells) was off from four measured ones by a factor of 12 (from the logarithms' root mean square), within the bar of 30, being about 12 times too low at 100 °C and 19 times too high at 400. Its activation energy was 54% (0.44 eV) over the slope through those four, which misses the bar of 25%, and the other methods' were 46 to 68% over. The search was widened after the first comparison, in which HSE06 had a factor of 14 and 61%. The four are from one study, by way of a later paper's figure, of films rich in H whose ratio we took to be 1:1:1, and don't lie on one line: deuterium's slope up to 200 °C is 0.89 eV, and H's from 300 °C is 1.29. In crystalline ZnO, where we set no bar as measured slopes disagree, HSE06's diffusivity at 300 °C was about 85 times two measured ones, which traps may lower. Models of films' anneals and transistors' drift that were built on like calculations have missed their tests against measurements.", "cell": {"atoms": "In24 Ga36 Zn12 O102", "side_Å": 12.92, "film's_density_g/cm³": 5.81}, "site": "cell 8, site 137, an O that was chosen at random, apart from its cell's others", "charges": [{"charge": "+1", "start": {"hydrogen_is": "a hydroxyl", "hydrogen": [{"nearest_O_Å": 0.986, "next_O_Å": 2.04, "between_those_O_Å": 2.98, "nearest_O's_metals": "In at 2.14 Å (5 O), In at 2.37 Å (6 O), In at 2.43 Å (5 O)", "Bader_charge_e": 0.61}]}, "search": "32 relaxations at neighbouring places, 41 NEBs and 49 saddles", "hops": [{"hop": "the proton moves to another O", "saddles_on_the_way": 3, "H_moves_Å": [1.3], "film's_change": {"furthest_move": "Zn by 0.72 Å", "move_over_0.5_Å": "1 Zn and 1 O", "bonds_broken": "1 In–O and 3 Zn–O", "bonds_made": "3 Zn–O"}, "saddle": {"its_unstable_mode_moves_most": "H", "hydrogen": [{"nearest_O_Å": 1.133, "next_O_Å": 1.37, "between_those_O_Å": 2.41, "nearest_O's_metals": "Ga at 1.87 Å (4 O), In at 2.15 Å (5 O), In at 2.21 Å (6 O)", "Bader_charge_e": 0.62}], "atoms_within_3.5_Å_of_the_moving_H_xyz": "H 0.00 0.00 0.00; O 0.86 -0.45 0.58; O -0.45 0.96 -0.86; In 1.88 1.08 -0.54; Ga 1.23 -2.24 0.17; O -1.66 -0.59 1.90; In 0.17 0.16 2.59; O -0.40 2.04 1.84; In -1.30 -0.04 -2.46; O -0.55 -2.79 0.22; In -1.73 2.47 0.17; O -2.57 -1.31 -1.36; O 1.49 2.94 0.24; O 3.17 -0.45 -0.94; O 0.50 -0.98 -3.26", "imaginary_wavenumber_cm⁻¹": 641}, "end": {"hydrogen_is": "a hydroxyl", "hydrogen": [{"nearest_O_Å": 0.991, "next_O_Å": 1.94, "between_those_O_Å": 2.68, "nearest_O's_metals": "Ga at 1.89 Å (4 O), In at 2.19 Å (5 O), In at 2.28 Å (6 O)", "Bader_charge_e": 0.63}]}, "end_over_the_start_eV": {"r²SCAN": 0.53, "HSE06": 0.51, "DD-PBE0": 0.52, "HISS": 0.58, "HSE06, relaxed": 0.5}, "barrier_eV": {"r²SCAN": 0.74, "HSE06": 0.74, "DD-PBE0": 0.76, "HISS": 0.86, "HSE06, relaxed": 0.74}, "barrier's_range_across_methods": {"eV": 0.12, "percent_of_their_mean": 16}, "zero-point_change_eV": -0.12, "rates": {"100 °C": {"prefactor_THz": 490.0, "log10_of_the_rate_per_second": {"r²SCAN": 4.7, "HSE06": 4.7, "DD-PBE0": 4.4, "HISS": 3.1, "HSE06, relaxed": 4.7}, "range_in_decades": 1.6, "H's_rate_over_D's": 3.5}, "250 °C": {"prefactor_THz": 170.0, "log10_of_the_rate_per_second": {"r²SCAN": 7.1, "HSE06": 7.1, "DD-PBE0": 6.9, "HISS": 6.0, "HSE06, relaxed": 7.1}, "range_in_decades": 1.2, "H's_rate_over_D's": 2.5}, "400 °C": {"prefactor_THz": 100.0, "log10_of_the_rate_per_second": {"r²SCAN": 8.4, "HSE06": 8.5, "DD-PBE0": 8.3, "HISS": 7.6, "HSE06, relaxed": 8.5}, "range_in_decades": 0.9, "H's_rate_over_D's": 2.1}}}, {"hop": "the proton moves to another O", "saddles_on_the_way": 3, "H_moves_Å": [4.19], "film's_change": {"furthest_move": "O by 0.46 Å"}, "saddle": {"its_unstable_mode_moves_most": "H", "hydrogen": [{"nearest_O_Å": 0.979, "next_O_Å": 1.91, "between_those_O_Å": 2.49, "nearest_O's_metals": "Ga at 1.90 Å (5 O), Ga at 1.97 Å (5 O)", "Bader_charge_e": 0.6}], "atoms_within_3.5_Å_of_the_moving_H_xyz": "H 0.00 0.00 0.00; O -0.33 0.90 -0.20; O 1.80 -0.11 0.61; Ga 0.70 1.43 1.40; O -0.90 -1.14 1.62; Ga -1.04 0.52 -1.91; O 0.52 -0.42 -2.52; O -1.94 -1.12 -1.58; In 1.19 -1.38 2.19; In -1.77 -2.33 0.18; O -1.15 2.13 1.83; Ga -2.37 2.15 0.33; O 1.02 0.56 3.01; Ga 0.92 -2.26 -2.19; O 0.11 -3.27 -0.59; O -2.42 1.74 -1.53; Ga 1.93 0.91 -2.63; Ga 3.32 -0.66 -0.30; O 2.06 2.36 -1.41", "imaginary_wavenumber_cm⁻¹": 478}, "end": {"hydrogen_is": "a hydroxyl", "hydrogen": [{"nearest_O_Å": 0.975, "next_O_Å": 1.95, "between_those_O_Å": 2.85, "nearest_O's_metals": "Ga at 1.97 Å (5 O), Ga at 2.25 Å (5 O), In at 2.27 Å (5 O)", "Bader_charge_e": 0.6}]}, "end_over_the_start_eV": {"r²SCAN": 0.08, "HSE06": 0.13, "DD-PBE0": 0.14, "HISS": 0.17, "HSE06, relaxed": 0.12}, "barrier_eV": {"r²SCAN": 0.84, "HSE06": 0.9, "DD-PBE0": 0.91, "HISS": 0.95, "HSE06, relaxed": 0.91}, "barrier's_range_across_methods": {"eV": 0.11, "percent_of_their_mean": 12}, "zero-point_change_eV": -0.06, "rates": {"100 °C": {"prefactor_THz": 100.0, "log10_of_the_rate_per_second": {"r²SCAN": 2.7, "HSE06": 1.8, "DD-PBE0": 1.7, "HISS": 1.2, "HSE06, relaxed": 1.7}, "range_in_decades": 1.5, "H's_rate_over_D's": 1.5}, "250 °C": {"prefactor_THz": 81.0, "log10_of_the_rate_per_second": {"r²SCAN": 5.9, "HSE06": 5.2, "DD-PBE0": 5.1, "HISS": 4.8, "HSE06, relaxed": 5.1}, "range_in_decades": 1.1, "H's_rate_over_D's": 1.4}, "400 °C": {"prefactor_THz": 75.0, "log10_of_the_rate_per_second": {"r²SCAN": 7.6, "HSE06": 7.1, "DD-PBE0": 7.1, "HISS": 6.8, "HSE06, relaxed": 7.1}, "range_in_decades": 0.8, "H's_rate_over_D's": 1.4}}}, {"hop": "the proton moves to another O", "saddles_on_the_way": 1, "H_moves_Å": [1.62], "film's_change": {"furthest_move": "O by 0.37 Å"}, "saddle": {"its_unstable_mode_moves_most": "H", "hydrogen": [{"nearest_O_Å": 1.246, "next_O_Å": 1.29, "between_those_O_Å": 2.43, "nearest_O's_metals": "Ga at 1.90 Å (4 O), In at 2.26 Å (5 O), In at 2.33 Å (6 O)", "Bader_charge_e": 0.6}], "atoms_within_3.5_Å_of_the_moving_H_xyz": "H 0.00 0.00 0.00; O -0.79 -0.84 -0.47; O 0.75 1.02 -0.24; In 0.18 0.36 -2.13; O -0.11 -0.30 2.54; Ga -0.21 -2.65 -0.46; O -2.06 1.50 1.08; In -0.32 2.76 0.81; O 0.99 -2.54 1.01; In -3.03 -0.33 -0.13; Ga -1.75 0.38 2.53; O 2.81 -0.29 1.53; In 3.05 1.14 0.06; O 2.03 -0.65 -2.69", "imaginary_wavenumber_cm⁻¹": 1370}, "end": {"hydrogen_is": "a hydroxyl", "hydrogen": [{"nearest_O_Å": 1.003, "next_O_Å": 1.79, "between_those_O_Å": 2.78, "nearest_O's_metals": "Ga at 1.95 Å (4 O), In at 2.30 Å (5 O), In at 2.42 Å (6 O)", "Bader_charge_e": 0.63}]}, "end_over_the_start_eV": {"r²SCAN": 0.12, "HSE06": 0.16, "DD-PBE0": 0.17, "HISS": 0.23, "HSE06, relaxed": 0.16}, "barrier_eV": {"r²SCAN": 0.93, "HSE06": 1.02, "DD-PBE0": 1.06, "HISS": 1.19, "HSE06, relaxed": 1.03}, "barrier's_range_across_methods": {"eV": 0.26, "percent_of_their_mean": 25}, "zero-point_change_eV": -0.16, "rates": {"100 °C": {"prefactor_THz": 4800.0, "log10_of_the_rate_per_second": {"r²SCAN": 3.1, "HSE06": 1.9, "DD-PBE0": 1.4, "HISS": -0.4, "HSE06, relaxed": 1.7}, "range_in_decades": 3.5, "H's_rate_over_D's": 9.7}, "250 °C": {"prefactor_THz": 570.0, "log10_of_the_rate_per_second": {"r²SCAN": 5.8, "HSE06": 4.9, "DD-PBE0": 4.6, "HISS": 3.3, "HSE06, relaxed": 4.8}, "range_in_decades": 2.5, "H's_rate_over_D's": 3.8}, "400 °C": {"prefactor_THz": 230.0, "log10_of_the_rate_per_second": {"r²SCAN": 7.4, "HSE06": 6.7, "DD-PBE0": 6.4, "HISS": 5.5, "HSE06, relaxed": 6.6}, "range_in_decades": 2.0, "H's_rate_over_D's": 2.7}}}]}, {"charge": "−1", "start": {"hydrogen_is": "H on metal", "hydrogen": [{"nearest_O_Å": 2.36, "its_metals": "Ga at 1.67 Å (4 O), In at 1.88 Å (4 O)", "Bader_charge_e": -0.46}]}, "search": "22 relaxations at neighbouring places, 16 NEBs and 16 saddles", "ionising": "It can give electrons to the conduction band, as it becomes a hydroxyl. In r²SCAN the lowest such way found has its top 1.13 eV over the start. That is only an upper bound, and has no rate, since the band lies well over its true edge at this k-point.", "hops": [{"hop": "H moves among the metals", "saddles_on_the_way": 1, "H_moves_Å": [3.26], "film's_change": {"furthest_move": "O by 0.94 Å", "move_over_0.5_Å": "2 O and 1 Zn", "bonds_broken": "2 Ga–O and 4 Zn–O", "bonds_made": "1 Ga–O and 1 Zn–O"}, "saddle": {"its_unstable_mode_moves_most": "H", "hydrogen": [{"nearest_O_Å": 2.253, "its_metals": "Zn at 1.59 Å (4 O)", "Bader_charge_e": -0.42}], "atoms_within_3.5_Å_of_the_moving_H_xyz": "H 0.00 0.00 0.00; Zn 0.95 0.28 -1.25; O 1.18 0.41 1.88; O -0.86 -0.79 -2.11; Ga -0.52 1.30 2.08; Ga 1.40 -1.45 1.72; O -1.45 -0.37 2.30; In -0.66 -2.54 -1.03; O 2.46 1.67 -0.51; O 0.31 1.82 -2.42; O 0.21 2.93 0.94; O 0.40 -2.98 0.73; O 2.56 -1.76 0.16; Ga -2.79 -0.99 1.18; Ga 2.50 1.62 1.31; O -3.31 0.54 0.23; O 1.85 -0.57 -2.75; O -2.58 -2.19 -0.28; In -1.75 1.06 -2.76", "imaginary_wavenumber_cm⁻¹": 310}, "end": {"hydrogen_is": "H on metal", "hydrogen": [{"nearest_O_Å": 2.452, "its_metals": "Ga at 1.57 Å (3 O), In at 2.05 Å (5 O)", "Bader_charge_e": -0.44}]}, "end_over_the_start_eV": {"r²SCAN": -0.44, "HSE06": -0.37, "DD-PBE0": -0.36, "HISS": -0.38, "HSE06, relaxed": -0.38}, "barrier_eV": {"r²SCAN": 0.72, "HSE06": 0.86, "DD-PBE0": 0.89, "HISS": 1.02, "HSE06, relaxed": 0.86}, "barrier's_range_across_methods": {"eV": 0.3, "percent_of_their_mean": 35}, "zero-point_change_eV": -0.14, "rates": {"100 °C": {"prefactor_THz": 20000.0, "log10_of_the_rate_per_second": {"r²SCAN": 6.6, "HSE06": 4.7, "DD-PBE0": 4.2, "HISS": 2.5, "HSE06, relaxed": 4.7}, "range_in_decades": 4.1, "H's_rate_over_D's": 1.8}, "250 °C": {"prefactor_THz": 11000.0, "log10_of_the_rate_per_second": {"r²SCAN": 9.1, "HSE06": 7.8, "DD-PBE0": 7.4, "HISS": 6.2, "HSE06, relaxed": 7.7}, "range_in_decades": 2.9, "H's_rate_over_D's": 1.6}, "400 °C": {"prefactor_THz": 8100.0, "log10_of_the_rate_per_second": {"r²SCAN": 10.5, "HSE06": 9.5, "DD-PBE0": 9.2, "HISS": 8.2, "HSE06, relaxed": 9.5}, "range_in_decades": 2.3, "H's_rate_over_D's": 1.5}}, "notes": ["Its prefactor is unusually large, as the modes are much softer at the saddle. The harmonic rate may be too high."]}, {"hop": "from H on metal to a hydroxyl", "saddles_on_the_way": 1, "H_moves_Å": [2.66], "film's_change": {"furthest_move": "O by 0.63 Å", "move_over_0.5_Å": "2 O and 1 Ga", "bonds_broken": "1 In–O and 1 Ga–O"}, "saddle": {"its_unstable_mode_moves_most": "H", "hydrogen": [{"nearest_O_Å": 1.332, "next_O_Å": 2.54, "between_those_O_Å": 3.07, "nearest_O's_metals": "Ga at 1.94 Å (5 O), In at 2.22 Å (5 O), In at 2.31 Å (6 O)", "its_metals": "Ga at 1.64 Å (3 O)", "Bader_charge_e": 0.06}], "atoms_within_3.5_Å_of_the_moving_H_xyz": "H 0.00 0.00 0.00; O -0.11 -0.84 1.02; Ga 0.94 0.94 -0.95; Ga -1.07 -2.07 -0.13; In -1.85 0.42 1.58; O -0.18 -1.64 -1.94; O 2.48 0.68 0.11; O -2.10 1.68 -0.11; In 2.17 -1.13 1.28; O -2.59 -0.98 0.02; O 0.45 2.74 -1.24; O 1.92 0.42 -2.52; O 2.21 -2.31 -0.47; In -1.00 -0.26 -3.26; Ga -1.09 3.24 -0.31", "imaginary_wavenumber_cm⁻¹": 1031}, "end": {"hydrogen_is": "a hydroxyl", "hydrogen": [{"nearest_O_Å": 0.986, "next_O_Å": 1.73, "between_those_O_Å": 2.63, "nearest_O's_metals": "Ga at 2.06 Å (5 O), In at 2.21 Å (5 O), In at 2.51 Å (6 O)", "Bader_charge_e": 0.58}], "trapped_electrons": {"of_the_highest_filled_level": "Ga with 3 O has 20% (and gains 0.64 e), In with 4 O has 16% (and gains 0.47 e)", "closest_of_those_metals": "Ga–In at 2.65 Å, against 3.55 in the perfect film"}}, "end_over_the_start_eV": {"r²SCAN": 0.75, "HSE06": 0.62, "DD-PBE0": 0.64, "HISS": 0.72, "HSE06, relaxed": 0.6}, "barrier_eV": {"r²SCAN": 1.37, "HSE06": 1.47, "DD-PBE0": 1.52, "HISS": 1.66, "HSE06, relaxed": 1.46}, "barrier's_range_across_methods": {"eV": 0.28, "percent_of_their_mean": 19}, "zero-point_change_eV": -0.09, "rates": {"100 °C": {"prefactor_THz": 1700.0, "log10_of_the_rate_per_second": {"HSE06": -4.6, "DD-PBE0": -5.3, "HISS": -7.2, "HSE06, relaxed": -4.5}, "range_in_decades": 2.6, "H's_rate_over_D's": 3.0}, "250 °C": {"prefactor_THz": 760.0, "log10_of_the_rate_per_second": {"HSE06": 0.7, "DD-PBE0": 0.2, "HISS": -1.1, "HSE06, relaxed": 0.8}, "range_in_decades": 1.9, "H's_rate_over_D's": 2.0}, "400 °C": {"prefactor_THz": 540.0, "log10_of_the_rate_per_second": {"HSE06": 3.7, "DD-PBE0": 3.4, "HISS": 2.3, "HSE06, relaxed": 3.8}, "range_in_decades": 1.4, "H's_rate_over_D's": 1.7}}, "notes": ["At the saddle, in r²SCAN, the highest filled level lies over the conduction edge or within 0.3 eV of it, so in a larger cell the band may take its electrons.", "At the end, in r²SCAN, the highest filled level lies over the conduction edge or within 0.3 eV of it, so in a larger cell the band may take its electrons."]}]}], "note_on_the_runs": "A run of rough relaxations has up to four, with the time of all and the steps of the longest.", "run_times": ["rough r²SCAN relaxations of a search, in our DFT code, 15 runs (175 atoms): 182 to 841 s each on 4 vCPUs (AMD EPYC, Intel Xeon).", "rough r²SCAN bands, with their saddles and descents, in our DFT code, 32 runs (175 atoms): 127 to 4,934 s each on 8 vCPUs (AMD EPYC, Intel Xeon).", "rough r²SCAN bands, with their saddles and descents, in our DFT code, 25 runs (175 atoms): 148 to 4,226 s each on 4 vCPUs (AMD EPYC, Intel Xeon).", "r²SCAN saddle search and single point, in our DFT code, 6 runs (175 atoms): 217 to 513 s each on 8 vCPUs (AMD EPYC, Intel Xeon).", "single points in HSE06, DD-PBE0, HISS, with the search for lower states, in our DFT code, 10 runs (175 atoms): 41 to 108 s each on one H100.", "HSE06 saddle search and single point, in our DFT code, 5 runs (175 atoms): 31 to 37 s each on one H100.", "r²SCAN relaxation and single point, in our DFT code, 5 runs (175 atoms): 174 to 594 s each on 8 vCPUs (AMD EPYC, Intel Xeon).", "HSE06 relaxation and single point, in our DFT code, 5 runs (175 atoms): 23 to 26 s each on one H100.", "the whole cell's rough r²SCAN force constants, by finite differences, in our DFT code, 3 runs (175 atoms): 13,336 to 26,515 s each on 4 vCPUs (AMD EPYC, Intel Xeon).", "the whole cell's rough r²SCAN force constants, by finite differences, in our DFT code, 4 runs (175 atoms): 205 to 240 s each on one H100."]}